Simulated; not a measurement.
{"formula": "Sr2CaPt4In3", "space_group": "P-4m2", "property": "Bader charges", "method": {"name": "r²SCAN, with Bader's analysis of the density", "program": "our DFT code", "known_error": "In our tests on over 100 crystals, our DFT code's and VASP's mean charges of an element differed by 0.01 e in the median, and by about 0.3 e at most, in perchlorates, where our DFT code's match a calculation with all the electrons."}, "notes": ["Sites are numbered by element in the order of the structure's list, and are given only where an element's atoms differ by 0.05 e or more.", "A Bader charge is not an oxidation state: in a salt it's usually smaller, and in an alloy it also counts how the atoms share the space.", "Our own script averages the atoms' charges, and gives any maximum of the density on a bond between two like atoms of a non-metal or metalloid to those atoms.", "Electrons between the atoms, as in an electride, count as an atom's unless the density has a maximum there.", "The values leave out spin–orbit coupling."], "values": {"mean_charges_e": {"Sr": 1.45, "Ca": 1.32, "Pt": -1.35, "In": 0.39}, "charges_of_unlike_sites_e": {"Pt1": -1.07, "Pt2": -1.08, "Pt3": -1.61, "In1": 0.18, "In2": 0.49}, "mean_basin_volumes_Å3": {"Sr": 20.1, "Ca": 13.7, "Pt": 30.7, "In": 21.7}}, "structure": {"cell": {"a": 4.629, "c": 11.286}, "sites": [["Sr", "2g", 0, 0.5, 0.2743], ["Ca", "1a", 0, 0, 0], ["Pt", "1c", 0.5, 0.5, 0.5], ["Pt", "1d", 0, 0, 0.5], ["Pt", "2g", 0, 0.5, 0.856], ["In", "1b", 0.5, 0.5, 0], ["In", "2g", 0, 0.5, 0.6201]], "relaxed_in": "r²SCAN", "starting_structure": "a calculated one from the Alexandria database"}, "ground_state": {"method": "r²SCAN", "program": "our DFT code", "energy_above_hull_meV_per_atom": 86, "magnetic_order": "none"}, "run_times": {"this_property": ["Our DFT code, r²SCAN single point with Bader charges (10 atoms, 384 k-points): 43 s on 4 vCPUs (AMD EPYC)."]}}